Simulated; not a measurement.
{"fragment": "MoCl", "formula": "MoCl", "covered_by": "Cl*, 8 in the cell, or 7.1 a nm²", "face": "Mo(110)", "about": "Part of a network of reactions for the thermal atomic layer deposition of Mo on itself. The slab was cut from the crystal at rev-vdW-DF2's lattice (a = 3.149 Å), and is 6.7 Å thick, with its lowest 50% of atoms held. In rev-vdW-DF2's tests of this slab with Cl, CO and an adatom, a finer k-mesh than the energies' moved an energy of adsorption by up to 0.03 eV (1.5%), a wider cell (where the site was the same) by 0.02 eV (0.8%), and more held layers by 0.02 eV (0.9%), where the percentages are of those energies' mean size. ", "method": "Plane-wave PAW DFT in our DFT code. rev-vdW-DF2 made the structures and vibrations, from starts that learned potentials proposed, and r²SCAN+rVV10, optB88-vdW and RPBE are single points on those structures. optB88-vdW is close kin to rev-vdW-DF2, so their agreement shows little. RPBE has no dispersion, so it binds large fragments too weakly, to the slab and to each other. A star marks what is adsorbed. Energies are electronic, with no zero-point energy unless they say so. PET-MAD ran with D3 dispersion. The slab is Mo64, with its lowest 32 atoms held, in a cell of 1.12 nm² by 25 Å, with a dipole correction. Its k-mesh is 2×2 shifted for structures and 3×3 for energies, which are extrapolated from a Gaussian smearing of 0.2 eV. Each energy had a search for lower electronic states. rev-vdW-DF2's also tested for a magnet, and the other methods have spin only where it found one. In a bond or a structure the slab's atoms are marked (s) and the layer's (l), and z is from the slab's highest atom under the layer alone. Atoms count as bonded within 1.22 times the sum of their covalent radii plus 0.1 Å, and hollows of different stacking aren't told apart. Wavenumbers are with the slab held still, so by the reduced mass the stretch of a bond to one of its atoms is too low, by up to about half where that atom is much the lighter. The layer is held still too, so the stretch of a heavy atom's bond to one of its light atoms can be several times too low. The layer's copies are spectators, and whatever the equation names is added to them. Every structure has that same count, which stay whole on the slab but are arranged anew, and its energy is taken against the layer alone, as its own search arranged it, which needn't be the lowest way. What is added can squeeze the spectators into the rest of a small cell, which can cost more than on a wide face at this coverage. Only a metal atom that is added, bare or in a complex, may bond to spectators, and not if one of its ligands is their like. Any other bond to one counts as another species, and so as another step. Whether such a layer would form, or last at a process's temperature, isn't tested here.", "the_layer_alone_in_rev-vdW-DF2": {"copies_by_their_bonds": {"Cl to 3 Mo": 8}}, "known_errors": ["Against 9 binding energies of H, O and small molecules on Ru, Rh and Ir, derived from measurements, the mean absolute error was 0.33 eV (29% of the mean size) in rev-vdW-DF2, 0.49 (43%) in r²SCAN+rVV10, 0.33 (29%) in optB88-vdW and 0.29 (25%) in RPBE. In rev-vdW-DF2, all of them were too strong. RPBE's error is mostly that of NH₃ and two alkanes, which it binds too weakly or not at all. In rev-vdW-DF2, 7 differences between them of over 0.2 eV (0.61 on average) were 25% off, and 100% had the right sign. So rev-vdW-DF2 missed our pass mark (0.2 eV and 25%, with differences under 50% off and 85% right in sign). Trends between faces are barely tested. No measured case had a halogen, a precursor or a large ligand, or was on Mo or a compound.", "In all 26 whole reactions that were checked against tabulated enthalpies (of metal halides, carbonyls and RuO₄), all four methods put the way from the gaseous precursor to the film too far uphill, by a mean 1.6 to 1.9 eV a molecule (47% to 57% of the mean size). Their spread doesn't show this error, and how it's shared among the steps is unknown.", "That check is of clean faces. Among spectators only two values were checked, water's binding among O on Ru and CO's barrier to burning among O on Rh (with 0.44 of a layer, against the measured 0.5), and the mean absolute error was 0.18 eV (20% of the mean size) in rev-vdW-DF2, 0.33 (37%) in r²SCAN+rVV10, 0.18 (21%) in optB88-vdW and 0.27 (30%) in RPBE. These are too few for a pass.", "A lower arrangement may exist. A fragment that is no step's reactant has seldom had such a start.", "Of 161 random states and tops on covered faces, a search twice as long from another seed found one lower by over 0.1 eV for 29 (18%), by 1.12 eV at most, and only a higher one for 25. It found one for 1 of the 2 that had none.", "In 14 random cases with no spin in the narrower cells, VASP's r²SCAN+rVV10 gave the saddles' heights over their two ends within 0.008 eV of this program's on average (1.0% of their mean size), and 0.04 eV at worst."], "search": "The learned potential PET-MAD relaxed 56 starts, and then 32 changes to the lowest. One more had DFT's state on the clean face, held while the spectators settled. Some were set aside, as it bonded to a spectator (46 starts). Another learned potential relaxed the lowest again. DFT relaxed 3 of the proposed structures.", "reaction": "Mo(solid) + HCl(g) → MoCl* + 0.5 H2(g)", "its_energy_eV": {"covered": {"rev-vdW-DF2": 0.23, "r²SCAN+rVV10": 0.11, "optB88-vdW": 0.17, "RPBE": 0.73, "range": "0.62 eV, 200% of their mean size (0.12 eV without RPBE)", "signs": "agree"}, "clean": {"rev-vdW-DF2": -0.73, "r²SCAN+rVV10": -0.8, "optB88-vdW": -0.87, "RPBE": -0.45}}, "rise_from_the_clean_face_eV": {"rev-vdW-DF2": 0.96, "r²SCAN+rVV10": 0.91, "optB88-vdW": 1.04, "RPBE": 1.17, "range": "0.26 eV, 25% of their mean size (0.13 eV without RPBE)", "signs": "agree"}, "in_rev-vdW-DF2": {"bonded": "Mo to 4 Mo", "bonded_on_the_clean_face": "Mo to 4 Mo; Cl to 1 Mo", "bonds_to_the_slab_Å": {"Mo1–Mo(s)": [2.44, 2.45, 2.7, 2.71]}, "own_bonds_Å": {"Mo1–Cl2": 2.31}, "bader_charge_e": -0.1, "bader_charges_e": {"Mo1": 0.47, "Cl2": -0.57}, "work_function_eV": {"the_layer_alone": 4.63, "with_it": 5.18}, "wavenumbers_cm-1": "30 31 118 144 187 378", "to_the_nearest_spectators_Å": ["Mo1–Cl(l) 3.60", "Mo1–Cl(l) 3.60", "Mo1–Cl(l) 3.60"], "structure_Å": "Mo1 0.00 0.00 1.74; Cl2 -0.01 0.02 4.05; Mo(s) 1.78 -1.26 0.13; Mo(s) 0.90 1.28 -0.14; Mo(s) -0.90 -1.28 -0.14; Mo(s) -1.78 1.26 0.13; Cl(l) 1.66 -3.19 1.84; Cl(l) 3.56 -0.50 1.84; Cl(l) -3.56 0.49 1.84"}, "run_times": ["a search for a fragment's layers with the learned potential PET-MAD (80 atoms): 1,005 s on 16 vCPUs (AMD EPYC).", "anneals by molecular dynamics, and relaxations with a learned potential, and not DFT (72 atoms): 96 s on one shared H100.", "relaxations with a learned potential, and not DFT, 2 runs (72 to 74 atoms): 2 to 3 s each on one shared H100.", "rev-vdW-DF2 relaxation of a slab in our DFT code, 7 runs (72 to 74 atoms): 44 to 500 s each on 16 vCPUs (AMD EPYC, Intel Xeon).", "rev-vdW-DF2 single point on a slab in our DFT code, with a search for lower electronic states, 4 runs (72 to 74 atoms): 41 to 364 s each on 16 vCPUs (AMD EPYC, Intel Xeon).", "a search for a fragment's poses with the learned potential PET-MAD (66 atoms): 80 s on 16 vCPUs (AMD EPYC).", "a search for a fragment's poses among spectators with the learned potential PET-MAD (74 atoms): 215 s on 16 vCPUs (AMD EPYC).", "a search for spectators' places around a held fragment with the learned potential PET-MAD (74 atoms): 107 s on 16 vCPUs (Intel Xeon).", "r²SCAN+rVV10 single point on a slab in our DFT code, with a search for lower electronic states, 2 runs (72 to 74 atoms): 329 to 412 s each on 16 vCPUs (Intel Xeon).", "optB88-vdW single point on a slab in our DFT code, with a search for lower electronic states, 2 runs (72 to 74 atoms): 52 to 123 s each on 16 vCPUs (AMD EPYC, Intel Xeon).", "RPBE single point on a slab in our DFT code, with a search for lower electronic states, 2 runs (72 to 74 atoms): 35 to 39 s each on 16 vCPUs (AMD EPYC).", "rev-vdW-DF2 force constants of an adsorbate by finite differences in our DFT code (74 atoms): 285 s on 16 vCPUs (Intel Xeon)."]}